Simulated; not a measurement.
{"formula": "Cu2HgSiSe2S2", "space_group": "Fmm2", "property": "spontaneous polarisation and its reversal", "method": {"name": "r²SCAN, with a search for a non-polar structure from which the Berry phase could be followed, at 0 K", "program": "The DFT code, with our own scripts for that search", "known_error": "The error of these figures isn't known, since our tests against measurement counted no such run."}, "notes": ["Of five far references that were found, DFT was given only the one that a learned potential, PET-OMat, chose after relaxing each itself. No value here is the potential's.", "References were sought only in the crystal's primitive cell. An antipolar order that needs a larger cell wasn't tried, and could lie far lower, even below the crystal.", "The search can miss a real ferroelectric, as in our tests it did NaNO₂, which reverses by turning its groups.", "The values leave out spin–orbit coupling.", "The remaining notes are on the crystal's structure and ground state.", "r²SCAN puts Cu's and Ag's filled d levels too high, so such a compound's gap is typically 0.6 to 1.1 eV too narrow, and can close."], "caution": "Some of these results are doubtful; see the notes after them.", "structure": {"cell": {"a": 7.92, "b": 7.962, "c": 10.574}, "sites": [["Cu", "8b", 0.25, 0.25, 0], ["Hg", "4a", 0, 0, 0.2376], ["Si", "4a", 0, 0, 0.7272], ["Se", "8c", 0, 0.2195, 0.8681], ["S", "8d", 0.2167, 0, 0.6043]], "relaxed_in": "r²SCAN", "starting_structure": "a calculated one from the Open Quantum Materials Database"}, "values": {"spontaneous_polarisation_μC_per_cm2": null, "switching_barrier_upper_bound_meV_per_atom": null, "polar_well_depth_upper_bound_meV_per_atom": null, "ideal_switching_field_upper_bound_MV_per_cm": null}, "ground_state": {"method": "r²SCAN", "program": "dft", "energy_above_hull_meV_per_atom": 23, "magnetic_order": "none"}, "notes_on_the_results": {"notes": ["This run failed a check, so its figures are only in these notes, as calculated, and aren't given as values. The non-polar structure that was found is so distant that, without a firm path to it, it says little of the polar well.", "No polarisation or barrier is given. The reference is a non-polar structure halfway to the reversed crystal, but it has no gap, or one under 0.15 eV, in r²SCAN (whose gaps are usually too narrow). Each atom is taken straight to a nearby place of its kind in the reversed copy, so routes on which a group turns far, and most on which layers slide, aren't tried.", "Relaxed with its symmetry held, the reference has space group C2/m, and came out 418 meV per atom above the crystal.", "With its own axes and origin, it has a = 7.507 Å, b = 7.976 Å, c = 6.369 Å and beta = 118.61°, with Cu at 4e (0.25, 0.25, 0), Hg at 2c (0, 0, 0.5), Si at 2d (0, 0.5, 0.5), Se at 4f (0.25, 0.25, 0.5) and S at 4i (0.3466, 0, 0.1136).", "The reference lies so high that it says little of how firmly the crystal is polar, and no depth is given for the polar well.", "The search found only far references, which take a large shear, or a shift of over 1.2 Å for some atom or 0.56 Å as a root mean square. A real crystal may well not switch by so long a route."]}, "run_times": {"this_property": ["The learned potential PET-OMat, screening of polarisation-switching paths (8 atoms, 5 paths): 20 s on 4 vCPUs (AMD EPYC).", "r²SCAN relaxation, 3 runs (8 atoms): from 15 s (5×5×5 k-mesh, 10 steps) to 21 s (567 k-points, 6 steps) on 16 vCPUs (Intel Xeon), summing to 54 s.", "r²SCAN single point (8 atoms, 567 k-points): 9 s on 16 vCPUs (AMD EPYC).", "Together these used 18 vCPU-minutes."]}}